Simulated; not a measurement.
{"formula": "NbNiIrAl", "space_group": "I-4m2", "property": "Mössbauer parameters", "of": {"nucleus": "193Ir"}, "method": {"name": "r²SCAN", "program": "dft", "known_error": "These runs use the DFT code's usual PAW data, as the ground state did."}, "notes": ["The hyperfine field rests on the calculated magnetic order, leaves out its orbital and dipolar parts, which can be as large, and isn't given as a value. It has hardly been tested at this nucleus, and may be several times off.", "Spin–orbit coupling is left out, which can move the gradients at and beside Ir. In our tests it moved some heavy elements' by next to nothing, and Bi's in Bi₂Se₃ by over half.", "The gradients are those of the magnetic state, whose order, uneven filling of the orbitals or slight distortion can give a site a gradient or an asymmetry that the structure's symmetry forbids.", "The remaining notes are on the crystal's structure and ground state.", "r²SCAN can give a metal moments that are too large, or that the real one lacks, and can choose the wrong order."], "values": {"sites": {"Ir": {"isomer_shift_mm_per_s": 1.21, "quadrupole_splitting_mm_per_s": -1.1, "Vzz_1e21_V_per_m2": -7.15, "asymmetry": 0, "Vzz_axis": "along c", "contact_hyperfine_field_T": null}}}, "structure": {"cell": {"a": 4.077, "c": 6.885}, "sites": [["Nb", "2a", 0, 0, 0], ["Ni", "2c", 0, 0.5, 0.25], ["Ir", "2d", 0, 0.5, 0.75], ["Al", "2b", 0, 0, 0.5]], "relaxed_in": "r²SCAN", "starting_structure": "a calculated one from the Alexandria database"}, "ground_state": {"method": "r²SCAN", "program": "dft", "energy_above_hull_meV_per_atom": 56, "magnetic_order": "ferromagnetic"}, "notes_on_the_results": {"notes": ["The parameters are for atoms at rest. Velocities are for the γ ray of 73 keV. The splitting has the sign of eQVzz, for the ground level's tabulated quadrupole moment Q of +751 mb (Stone, IAEA, INDC(NDS)-0833, 2021).", "At Ir the calculation gives a contact hyperfine field of +56.6 T, counted as positive along the crystal's net spin moment.", "By Löwdin's projections in the DFT code, Ir's d orbitals hold 8.00 electrons, and dxy + dx²−y² − (dxz + dyz)/2 − dz² is −0.04, with z along the axis of Vzz. These counts move charge from anions to cations, so they compare only between sites with like neighbours, and to about 0.03 electron. A positive imbalance makes Vzz more positive, but uneven p orbitals, which aren't counted, often outweigh it.", "The isomer shift is against Ir metal, from the density at the nucleus by a straight line that is fitted to the measured shifts of 7 sites. So few sites make the known error itself unsure, and five of them are complex ions, which we calculated in salts of our own choice."]}, "run_times": {"this_property": ["r²SCAN single point with electric field gradients (4 atoms, 18,000 k-points, spin-polarised): 1.9 min on 16 vCPUs (Intel Xeon).", "r²SCAN single point with electric field gradients on a coarser k-mesh as a check (4 atoms, 6,912 k-points, spin-polarised): 4.2 min on 4 vCPUs (Intel Xeon).", "r²SCAN single point (4 atoms, 3,888 k-points, spin-polarised): 83 s on 4 vCPUs (AMD EPYC).", "Together these used 54 vCPU-minutes."]}}